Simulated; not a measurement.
{"formula": "C25H28O4", "space_group": "P1", "property": "refractive index and optical absorption", "method": {"name": "r²SCAN+rVV10 by independent particles, moved to HSE06's gap, without excitons, local fields, phonons or spin–orbit coupling", "program": "dft", "known_error": "In our tests on three crystals of molecules or rare-gas atoms the refractive index was 6 to 9% too high, partly because their relaxed cells are denser than the measured ones."}, "notes": ["Local fields, which are strong in a molecule or a molecular ion, would lower the index most along its bonds, and can halve the birefringence, though they hardly changed a carbonate's.", "The onsets rest on HSE06's gap, which is too narrow in such crystals, and leave out excitons, which lower a real edge and so take back much of that error, or reverse it. In our two tests, that gap lay 0.3 and 0.4 eV above the measured edge of absorption.", "Coordinates of k are in the reciprocal axes of the conventional cell.", "The remaining notes are on the crystal's structure and ground state.", "In a crystal of molecules, the gap in r²SCAN+rVV10 was typically 35 to 45% narrower than by G₀W₀ in our tests."], "values": {"refractive_index_at_long_wavelengths": 1.71, "electronic_permittivity": 2.94, "refractive_index_at_589_nm": 1.75, "refractive_index_at_589_nm_by_polarisation": {"at 19° from b": 1.62, "at 46° from a": 1.7, "at 51° from a": 1.92}, "birefringence_at_long_wavelengths": 0.253, "birefringence_at_589_nm": 0.298, "abbe_number": 27, "onset_of_direct_absorption_at_1_per_μm_eV": 4.49, "onset_above_band_gap_eV": 0.16, "onset_of_direct_absorption_at_10_per_μm_eV": 4.67, "direct_absorption_at_589_nm_per_μm": 0, "efficiency_of_an_ideal_solar_cell_0.5_μm_thick_by_direct_absorption_percent": 0.0}, "structure": {"cell": {"a": 5.554, "b": 10.006, "c": 10.077, "alpha": 61.82, "beta": 81.55, "gamma": 77.89}, "sites": [["C", "1a", 0, 0, 0], ["C", "1a", -0.0038, 0.6138, 0.6686], ["C", "1a", 0.0425, 0.8669, 0.1347], ["C", "1a", 0.0798, 0.5807, 0.8213], ["C", "1a", 0.1938, 0.0501, 0.8939], ["C", "1a", 0.1996, 0.5775, 0.5711], ["C", "1a", 0.2211, 0.7056, 0.801], ["C", "1a", 0.2428, 0.4223, 0.8868], ["C", "1a", 0.2792, 0.7826, 0.1657], ["C", "1a", 0.2514, 0.2644, 0.3369], ["C", "1a", 0.3237, 0.6372, 0.3114], ["C", "1a", 0.2904, -0.0028, 0.3698], ["C", "1a", 0.3503, 0.3696, 0.3733], ["C", "1a", 0.4077, 0.4743, 0.6216], ["C", "1a", 0.4302, 0.967, 0.9241], ["C", "1a", 0.4509, 0.399, 0.7813], ["C", "1a", 0.4723, 0.8339, 0.0593], ["C", "1a", 0.4272, 0.1126, 0.3729], ["C", "1a", 0.5184, 0.3241, 0.4775], ["C", "1a", 0.5148, 0.0513, 0.5319], ["C", "1a", 0.5846, 0.5901, 0.3629], ["C", "1a", 0.5917, 0.4423, 0.5099], ["C", "1a", 0.6336, 0.1639, 0.5495], ["C", "1a", 0.6471, 0.1382, 0.2576], ["C", "1a", 0.8545, 0.5791, 0.9286], ["H", "1a", 0.0777, 0.2401, 0.4049], ["H", "1a", 0.1286, 0.3333, 0.918], ["H", "1a", 0.1026, 0.8179, 0.7561], ["H", "1a", 0.157, 0.1534, 0.7883], ["H", "1a", 0.1306, -0.0225, 0.4503], ["H", "1a", 0.206, 0.3237, 0.2185], ["H", "1a", 0.2816, 0.6825, 0.9093], ["H", "1a", 0.324, 0.4001, 0.9891], ["H", "1a", 0.2276, 0.037, 0.2574], ["H", "1a", 0.3842, 0.7125, 0.724], ["H", "1a", 0.3551, 0.0261, 0.6131], ["H", "1a", 0.4124, 0.8872, 0.3998], ["H", "1a", 0.5842, 0.0049, 0.8438], ["H", "1a", 0.6581, 0.7715, 0.0798], ["H", "1a", 0.6329, 0.6823, 0.3778], ["H", "1a", 0.5881, 0.1763, 0.1447], ["H", "1a", 0.6459, 0.9445, 0.5632], ["H", "1a", 0.7122, 0.5727, 0.2772], ["H", "1a", 0.7744, 0.3996, 0.5555], ["H", "1a", 0.7472, 0.224, 0.2521], ["H", "1a", 0.75, 0.4897, 0.948], ["H", "1a", 0.7329, 0.6899, 0.8829], ["H", "1a", 0.7771, 0.0313, 0.2876], ["H", "1a", 0.8172, 0.0668, 0.9772], ["H", "1a", 0.8552, 0.5435, 0.6873], ["H", "1a", 0.9128, 0.5576, 0.0371], ["H", "1a", 0.8918, 0.8299, 0.2177], ["H", "1a", 0.912, 0.7343, 0.6071], ["O", "1a", 0.1499, 0.6582, 0.4238], ["O", "1a", 0.2494, 0.5179, 0.2907], ["O", "1a", 0.649, 0.3183, 0.8298], ["O", "1a", 0.8192, 0.1217, 0.6217]], "relaxed_in": "r²SCAN+rVV10", "starting_structure": "a measured one from the Crystallography Open Database"}, "ground_state": {"method": "r²SCAN+rVV10", "program": "dft", "energy_above_hull_meV_per_atom": 150, "magnetic_order": "none"}, "notes_on_the_results": {"notes": ["Every transition is moved up by 0.93 eV, which makes the least direct gap 4.41 eV, as in HSE06. The band gap in HSE06 is 4.33 eV, and without phonons nothing is absorbed between the two.", "The transition across r²SCAN+rVV10's least direct gap, at the zone-boundary point k = (0.5, 0.5, 0), is forbidden or nearly so: its Kane energy 2|p|²/m is under 0.01 eV. The first transition at that point whose mean Kane energy is 1 eV or more lies 0.37 eV higher.", "Some polarisation reaches 1 per μm at 4.45 eV, and at 5.31 eV all of them do, a spread of 0.86 eV. The first polarisation lies at 52° from c and the last at 11° from b, 86° apart. In between, the strongest absorption falls back to 1.6 per μm, at 4.54 eV.", "Up to 11 eV, the mean ε₂, smoothed by 0.1 eV, has peaks of 3.3 at 4.8 eV, 2.6 at 5.2 eV, 3.7 at 6.3 eV and 0.96 at 7.7 eV.", "The remaining notes are on the crystal's structure and ground state.", "Its volume ends 6% smaller than in the measured structure from which it began. The calculation leaves out thermal and zero-point expansion."]}, "run_times": {"this_property": ["HSE06 single point with band energies (57 atoms, 12 k-points, bands at 4 k-points): 73 s on 16 vCPUs (Intel Xeon).", "r²SCAN+rVV10 single point with independent-particle optics (57 atoms, 45 k-points, 202 bands, k·p interpolation between the k-points): 2.5 min on 16 vCPUs (Intel Xeon).", "r²SCAN+rVV10 single point with independent-particle optics (57 atoms, 45 k-points, 1 k-point for the optics, 77 empty bands): 56 s on 16 vCPUs (Intel Xeon).", "Together these used 74 vCPU-minutes."]}}